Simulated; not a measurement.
{"formula": "K2AgTaS4", "space_group": "Fddd", "property": "Seebeck coefficient against doping and temperature", "of": {"carriers": "holes"}, "method": {"name": "Boltzmann equation at a constant relaxation time, on HSE06's bands with spin–orbit coupling, as our own script fitted them to its levels and r²SCAN's", "program": "The DFT code and BoltzTraP2 26.3.1", "known_error": "In our only tests with gaps over 1 eV in r²SCAN, on three oxides and TiCoSb, whose gaps reach 2.2 eV, it fell short of all 14 measured coefficients, typically by a third. Our checks add no k-points between the lines that a note describes, so a value can occasionally be off by several times what they show, above all where many bands cross near an edge, as in a supercell."}, "notes": ["Each mass is that of one parabolic band with as many holes and the same conductivity or Seebeck coefficient.", "The values without an axis are for grains of all orientations side by side.", "While one sign of carrier conducts, the coefficient depends on how the relaxation time changes with energy, and not on its length. The second set of values has scattering in proportion to the density of states, which in doped crystals missed measurements by more, nearly always falling short, and sometimes had the wrong sign.", "Doping only moves the Fermi level in the static crystal's bands, which is crude at 10²¹ per cm³. Phonon drag and polarons are left out, and whether the crystal can be so doped or so heated isn't calculated.", "The remaining notes are on the crystal's structure and ground state.", "r²SCAN+rVV10 puts Cu's and Ag's filled d levels too high, so such a compound's gap is typically 0.6 to 1.1 eV too narrow, and can close."], "caution": "Some of these results are doubtful; see the notes after them.", "values": {"net_doping_per_cm3": [1e+18, 1e+19, 1e+20, 1e+21], "seebeck_coefficient_microvolt_per_K": {"300 K": [600, 403, 212, 70], "600 K": [697, 499, 304, 133], "900 K": [754, 555, 358, 174]}, "seebeck_coefficient_with_scattering_by_density_of_states_microvolt_per_K": {"300 K": [544, 347, 159, 24], "600 K": [634, 436, 241, 77], "900 K": [691, 493, 297, 118]}, "seebeck_coefficient_by_axis_microvolt_per_K": {"a": {"300 K": [611, 414, 225, 86], "600 K": [716, 518, 323, 149], "900 K": [771, 572, 375, 187]}, "b": {"300 K": [588, 390, 198, 24], "600 K": [662, 463, 266, 91], "900 K": [712, 514, 317, 134]}, "c": {"300 K": [577, 379, 186, 30], "600 K": [648, 450, 253, 71], "900 K": [694, 495, 298, 109]}}, "conductivity_over_relaxation_time_1e18_per_ohm_m_s": {"300 K": [0.02, 0.2, 1.9, 14], "600 K": [0.016, 0.16, 1.6, 13], "900 K": [0.013, 0.13, 1.3, 12]}, "conductivity_over_relaxation_time_by_axis_1e18_per_ohm_m_s": {"a": {"300 K": [0.035, 0.35, 3.5, 32], "600 K": [0.032, 0.32, 3.2, 30], "900 K": [0.029, 0.29, 2.9, 28]}, "b": {"300 K": [0.015, 0.15, 1.4, 7.5], "600 K": [0.01, 0.1, 0.95, 6.2], "900 K": [0.0069, 0.069, 0.67, 5.0]}, "c": {"300 K": [0.0093, 0.092, 0.86, 4.0], "600 K": [0.0057, 0.056, 0.53, 3.2], "900 K": [0.0036, 0.036, 0.35, 2.4]}}, "fermi_level_below_the_valence_band_top_eV": {"300 K": [-0.12, -0.06, 0.01, 0.13], "600 K": [-0.3, -0.18, -0.05, 0.11], "900 K": [-0.5, -0.32, -0.14, 0.07]}, "conductivity_mass_in_electron_masses": {"300 K": [1.4, 1.4, 1.5, 2.0], "600 K": [1.8, 1.8, 1.8, 2.1], "900 K": [2.1, 2.1, 2.1, 2.4]}, "seebeck_mass_in_electron_masses": {"300 K": [2.3, 2.3, 2.3, 2.4], "600 K": [2.4, 2.4, 2.4, 2.6], "900 K": [2.5, 2.5, 2.5, 2.5]}, "highest_power_factor_over_relaxation_time_1e10_W_per_m_K2_s": {"300 K": 9.6, "600 K": 23, "900 K": 35}, "doping_at_that_power_factor_per_cm3": {"300 K": 2e+20, "600 K": 8e+20, "900 K": 1e+21}, "seebeck_coefficient_at_that_power_factor_microvolt_per_K": {"300 K": 150, "600 K": 148, "900 K": 174}, "gap_of_these_bands_eV": 3.4}, "structure": {"origin_choice": 2, "cell": {"a": 5.907, "b": 13.071, "c": 22.381}, "sites": [["K", "16g", 0.125, 0.125, 0.4434], ["Ag", "8a", 0.125, 0.125, 0.125], ["Ta", "8b", 0.125, 0.125, 0.625], ["S", "32h", 0.0889, 0.2704, 0.9343]], "relaxed_in": "r²SCAN+rVV10", "starting_structure": "a measured one from the Crystallography Open Database"}, "ground_state": {"method": "r²SCAN+rVV10", "program": "dft", "energy_above_hull_meV_per_atom": 0, "magnetic_order": "none"}, "notes_on_the_results": {"notes": ["The bands are r²SCAN's, corrected by a fit to HSE06's own levels at 36 k-points. Near the edges the fit misses a point that is left out of it by about 3 meV, on average.", "The bands have a gap of 3.40 eV, against a gap of 2.73 eV in r²SCAN with spin–orbit coupling.", "Within 0.3 eV of their top, the valence bands have maxima at a point near k = (0.47, 0, 0) (2 valleys), at a point near k = (0.53, 0, 1) (2 valleys, 0.11 eV lower) and at a point near k = (0.49, 0.57, 0.01) (4 valleys, 0.20 eV lower). Here k is in the reciprocal axes of the conventional cell. Valleys with a barrier of under 15 meV between them count as one. Where two bands cross, the interpolation can make the crossing look like a valley.", "The sums count the calculated bands' states within 1.2 eV of the band edges, with BoltzTraP2's limit on the Fermi function's argument (fd._FD_XMAX) set to 60. For the second set, our script finds the mean squared velocity at each energy in bins of 0.005 meV, on up to eight randomly shifted k-meshes.", "BoltzTraP2 interpolated the bands from 455 k-points that symmetry leaves distinct, and misses further points near the edges by about 1 meV. The crystal's lattice planes lie up to 11.2 Å apart, so each k-point near a band edge was put on a line of 16 across the zone, at right angles to those planes. As a check, the sums were repeated with lines of half as many, and with a Fourier series that is smoother from one line to the next, each time with other random shifts. That changes the given tables of Seebeck coefficients and conductivities by 4% or less, with a coefficient's size taken as at least 86 μV/K and at most 500.", "The highest power factor is sought among the dopings of 10¹⁷ to 10²¹ per cm³ that give the coefficient the carriers' own sign, and leave the Fermi level within 0.5 eV of the gap. At 900 K it is still rising at one of those limits."]}, "run_times": {"this_property": ["r²SCAN single point, 2 runs (16 atoms): 13 s (20 k-points) and 31 s (120 k-points) on 4 vCPUs (AMD EPYC).", "r²SCAN single point with band energies, 2 runs (16 atoms, 20 k-points): 11 s (bands at 40 k-points) and 13 s (bands at 42 k-points) on 16 vCPUs (AMD EPYC).", "r²SCAN single point with band energies (16 atoms, 20 k-points, bands at 25 k-points): 18 s on 4 vCPUs (AMD EPYC).", "r²SCAN+SOC single point with band energies, 5 runs (16 atoms, 20 k-points): from 14 s (bands at 6 k-points) to 78 s (bands at 49 k-points) on 16 vCPUs (Intel Xeon), summing to 3.7 min.", "Gaussian-process model of a hybrid's correction to the bands, 3 runs: 2 s each on 4 vCPUs (AMD EPYC), summing to 6 s.", "HSE06+SOC single point with band energies, 3 runs (16 atoms, 12 k-points, light settings): from 74 s (bands at 12 k-points) to 3.0 min (bands at 9 k-points) on 32 vCPUs, summing to 6.8 min.", "r²SCAN+SOC single point with band energies, 4 runs (16 atoms, 20 k-points): from 2.2 min to 3.9 min (both of those: bands at 88 k-points) on 16 vCPUs (Intel Xeon), summing to 13 min.", "BoltzTraP2, band interpolation and Boltzmann transport, 3 runs (16 atoms, 16 bands): from 9 s (253 irreducible k-points) to 12 s (455 irreducible k-points) on 4 vCPUs (AMD EPYC), summing to 32 s.", "BoltzTraP2, band interpolation and search for valleys (16 atoms, 16 bands, 110 irreducible k-points): 2 s on 4 vCPUs (AMD EPYC).", "Together these used 8.2 vCPU-hours."]}}